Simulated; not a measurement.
{"film": "porous organosilicate glass (SiCOH) with two methyl groups to three Si", "gas": "NH₃", "bond": "Si–O", "reaction": "Si–O + NH₃ → Si–NH₂ + H–O", "method": "Plane-wave PAW DFT in VASP 6.6.1, at Γ, in fixed periodic cells with one molecule and no spin. The learned potential PET-MAD, with D3(BJ), proposed paths from each bond's roomiest sides, chose the bonds that DFT repeats, and chose the optimiser's steps. r²SCAN+rVV10 converged every minimum and saddle on its own forces at 400 eV, and relaxed down both sides of each saddle. Vibrations, and the energies that an outcome or a doubt quotes, are also at those settings. The other energies are single points at those structures, at 600 eV and with harder PAW datasets for most non-metals, in r²SCAN+rVV10, r²SCAN, rev-vdW-DF2 and PBE0-D3(BJ), of which the last three may prefer other structures. The top and the products were also tried as a triplet and with opposed spins, in r²SCAN+rVV10.", "cells": "The film is modelled by 5 periodic cells, with no surface, which were chosen from 12 for a low energy and a wide gap. Each was built from chosen groups, with no dangling bond, by Wooten, Winer and Weaire's bond switching on our own rough springs, at a chosen 1.12 g/cm³ and around a pore about 1 nm wide, so its chemistry is assumed, and a deposited film has more defects. The learned potential PET-MAD-S 1.6 then relaxed each, with or without a brief anneal, and kept whichever of 50 or more local disturbances lowered it, and r²SCAN+rVV10 relaxed it to zero stress. This record uses 3 of them, with their atoms relaxed again in VASP.", "atoms_in_a_cell": {"Si": 27, "C": 18, "O": 45, "H": 54}, "check_against_measurements": "These reactions missed our check against the literature, which is thin, and covers only H₂O and H₂ at Si–O, Ge–O, Si–Si and Si–N. With zero-point energies, r²SCAN+rVV10's lowest energies of reaction were 0.5 to 1.6 eV under four measured enthalpies, in silica, a sodium silicate and amorphous silicon, with one sign right. That mean error of 1.1 eV, or 530% of their size, misses both our first mark of 35% and the looser 0.3 eV that replaced it. Looking afterwards, we found each measured value between our lowest and typical ones, so these quickly made cells' most strained bonds are probably weaker than those that such measurements see. Only two of three measured orders were right, as H₂ came out harder to free from silicon than from its nitride. Two barriers met their mark of 25% on average, which says little: H₂'s release from silicon was 36% too high, and SiO₂'s typical barrier for H₂O matched a value that a model only extrapolates from the growth of cracks.", "known_errors": "In 14 such reactions of small molecules, all four functionals put the top too low against CCSD(T), by 0.16 to 0.23 eV on average (12 to 18%). So their agreement doesn't bound the error, and a rate may be 10³ to 10⁴ times too high at 25 °C, though tunnelling would raise the true one. Their energies of reaction were 0.03 to 0.05 eV off (4 to 8%). At 26 bonds in films, none of them a sulphide or selenide, our second DFT code agreed in r²SCAN+rVV10 to about 0.01 eV (1 to 2%). So did a 2×2×2 mesh, but for In₂O₃ and silicon's Si–Si, where it was 0.05 to 0.08 eV higher (3 to 13%). The search can miss the molecule's lowest pose near a bond, which leaves a barrier too low. The rest is by the learned potential. In a cell twice as wide, tops moved by 0.05 eV on average (3%) and products by 0.08 eV (13%), mostly down. The choice of random bonds leaves a typical value unsure by about 0.2 eV (11% of a top, and 27% of an energy of reaction), and a lowest value depends on these cells' few most strained bonds. In eight cases of silicon's compounds with no metal, a search with twice the effort moved no lowest or median top or energy of reaction by over 0.07 eV (7% of their mean size).", "definitions": "The molecule H–Y splits across one of the film's bonds M–X, to give M–Y and X–H. Here M is Si, X is O, and Y is the molecule's N. Energies over the free gas include the strain of making room in a cell of fixed volume, which a surface would spare, and which can outweigh the bonds' own energies in a dense film or for a large molecule. The molecule reacts alone, inside the film. A second molecule, a surface, a charge or a radical can lower the barrier greatly. Other reactions, as where H goes to an atom that isn't bonded to M, weren't searched, and may be easier or end lower. These products too may lie lower once they have moved further apart. The top is the path's highest saddle, and the barrier counts from the lowest minimum found before it, which is usually the intact molecule near the bond or bound to M. Its way through the film to that minimum isn't included, and may be the slower step. The potential also proposed other forms of the molecule and of the products near the path's two ends, and the ways between those and the path weren't followed. The energy of reaction is that of the products' lowest form found. Where the film relaxed lower once the gas was taken away, energies count from that. Rates are for one bond, by harmonic transition-state theory, with no tunnelling or back reaction. Only the molecule, M, X and X's own H vibrate, none more softly than 60 cm⁻¹. A prefactor goes with the barrier as given, and so holds the zero-point term. The rate at 1 bar is the rate once there times the chance that a molecule is there, in equilibrium with an ideal gas, and free energies have each gas at 1 bar. The film needn't last at these temperatures.", "search": "The cells have 270 such bonds. The potential searched 24 at random, and 24 more whose tops or products were their cell's lowest in a quicker look at the rest. At the random ones it found a saddle at 24. Those counts aren't DFT's.", "summary_eV": {"the lowest top over the free gas": {"r²SCAN+rVV10": 0.95, "r²SCAN": 1.09, "rev-vdW-DF2": 0.87, "PBE0-D3(BJ)": 0.99}, "the barrier at the bond with the lowest top": {"r²SCAN+rVV10": 1.1, "r²SCAN": 1.07, "rev-vdW-DF2": 0.95, "PBE0-D3(BJ)": 1.07}, "the lowest energy of reaction": {"r²SCAN+rVV10": 0.13, "r²SCAN": 0.21, "rev-vdW-DF2": 0.11, "PBE0-D3(BJ)": 0.12}, "a typical top over the free gas": {"r²SCAN+rVV10": 1.55, "r²SCAN": 1.76, "rev-vdW-DF2": 1.49, "PBE0-D3(BJ)": 1.62, "note": "It's over 3 bonds."}, "a typical barrier": {"r²SCAN+rVV10": 1.73, "r²SCAN": 1.77, "rev-vdW-DF2": 1.59, "PBE0-D3(BJ)": 1.76, "note": "It's over 3 bonds."}, "a typical energy of reaction": {"r²SCAN+rVV10": 0.51, "r²SCAN": 0.74, "rev-vdW-DF2": 0.54, "PBE0-D3(BJ)": 0.54, "note": "It's over 3 bonds."}}, "methods_agree_on": {"the sign of the lowest energy of reaction": true, "the sign of a typical energy of reaction": true, "the order of the bonds' tops": false, "the order of their energies of reaction": true}, "bonds": [{"cell": 1, "atoms_M_and_X": [2, 59], "chosen_for": "being typical", "outcome": "The path has one saddle.", "over_the_free_gas_and_the_bare_film_eV": {"before the top": {"r²SCAN+rVV10": -0.38, "r²SCAN": -0.22, "rev-vdW-DF2": -0.36, "PBE0-D3(BJ)": -0.38}, "top": {"r²SCAN+rVV10": 1.54, "r²SCAN": 1.72, "rev-vdW-DF2": 1.52, "PBE0-D3(BJ)": 1.6}, "products": {"r²SCAN+rVV10": 0.52, "r²SCAN": 0.78, "rev-vdW-DF2": 0.6, "PBE0-D3(BJ)": 0.53}}, "barrier_eV": {"r²SCAN+rVV10": 1.92, "r²SCAN": 1.93, "rev-vdW-DF2": 1.88, "PBE0-D3(BJ)": 1.98}, "r²SCAN+rVV10": {"zero-point_energies_to_add_eV": {"before the top": 0.04, "top": 0.03, "products": 0.08}, "top's_imaginary_wavenumber_with_the_rest_of_the_film_held_per_cm": 221, "bare_film": {"M's_neighbours_Å": "O 1.62, O 1.62, O 1.63, C 1.83", "X's_neighbours_Å": "Si 1.61, Si 1.62", "angles_at_X_from_M_degrees": [152], "distances_Å": {"M–X": 1.62}, "Bader_charges": {"M": 3.16, "X": -1.65}, "gap_at_Γ_eV": {"r²SCAN+rVV10": 6.24, "PBE0-D3(BJ)": 7.77}}, "before the top": {"distances_Å": {"M–X": 1.62, "M–Y": 4.03, "Y–H": 1.02, "X–H": 3.93}, "Bader_charges": {"M": 3.16, "X": -1.65, "Y": -1.19, "H": 0.41}, "Y's_neighbours_Å": "H 1.02, H 1.02, H 1.02", "gap_at_Γ_eV": {"r²SCAN+rVV10": 4.99, "PBE0-D3(BJ)": 6.59}}, "top": {"distances_Å": {"M–X": 2.28, "M–Y": 1.87, "Y–H": 1.11, "X–H": 1.43}, "Bader_charges": {"M": 3.12, "X": -1.55, "Y": -1.48, "H": 0.57}, "gap_at_Γ_eV": {"r²SCAN+rVV10": 5.36, "PBE0-D3(BJ)": 6.87}}, "products": {"distances_Å": {"M–X": 3.4, "M–Y": 1.73, "Y–H": 1.8, "X–H": 0.99}, "Bader_charges": {"M": 3.12, "X": -1.49, "Y": -1.58, "H": 0.64}, "Y's_neighbours_Å": "H 1.01, H 1.02, Si 1.73", "gap_at_Γ_eV": {"r²SCAN+rVV10": 5.7, "PBE0-D3(BJ)": 7.19}}, "atoms_about_M_at_the_top_Å": "Si(M) 0.00 0.00 0.00; O -0.24 -0.34 -1.56; O 1.45 0.55 0.50; C -1.16 1.42 0.32; N(Y) -0.75 -1.17 1.25; H(H) -0.08 -1.99 0.92; O(X) 1.00 -2.04 -0.01; H -0.55 -0.88 2.21; H -1.17 1.67 1.38; H -1.75 -1.32 1.16; H -0.85 2.32 -0.21; H -2.19 1.20 0.01; Si 2.34 1.85 0.12; Si 2.38 -2.81 0.14; O 1.80 -1.60 -2.86; O 3.55 -1.85 0.76; O 2.95 -3.37 -1.29; H -0.66 -3.99 2.46; O 2.21 -4.13 1.08", "rates": {"25 °C": {"log10_prefactor_per_s": 11.4, "log10_rate_once_there_per_s": -21.0, "log10_rate_at_1_bar_per_s": -21.4, "its_range_over_the_methods": [-24.1, -21.0], "free_energy_of_reaction_eV": 1.05}, "400 °C": {"log10_prefactor_per_s": 10.9, "log10_rate_once_there_per_s": -3.5, "log10_rate_at_1_bar_per_s": -6.4, "its_range_over_the_methods": [-7.8, -6.3], "free_energy_of_reaction_eV": 1.65}, "900 °C": {"log10_prefactor_per_s": 10.7, "log10_rate_once_there_per_s": 2.4, "log10_rate_at_1_bar_per_s": -1.3, "its_range_over_the_methods": [-2.0, -1.2], "free_energy_of_reaction_eV": 2.41}}}}, {"cell": 1, "atoms_M_and_X": [13, 47], "chosen_for": "a low top", "outcome": "The path has one saddle. The barrier counts from another minimum of the molecule's, which lies 0.03 eV under the path's start.", "over_the_free_gas_and_the_bare_film_eV": {"before the top": {"r²SCAN+rVV10": -0.36, "r²SCAN": -0.19, "rev-vdW-DF2": -0.27, "PBE0-D3(BJ)": -0.31}, "top": {"r²SCAN+rVV10": 0.96, "r²SCAN": 1.16, "rev-vdW-DF2": 0.88, "PBE0-D3(BJ)": 1.01}, "products": {"r²SCAN+rVV10": 0.29, "r²SCAN": 0.48, "rev-vdW-DF2": 0.35, "PBE0-D3(BJ)": 0.3}}, "barrier_eV": {"r²SCAN+rVV10": 1.32, "r²SCAN": 1.35, "rev-vdW-DF2": 1.16, "PBE0-D3(BJ)": 1.32}, "r²SCAN+rVV10": {"zero-point_energies_to_add_eV": {"before the top": 0.06, "top": 0.09, "products": 0.08}, "top's_imaginary_wavenumber_with_the_rest_of_the_film_held_per_cm": 92, "bare_film": {"M's_neighbours_Å": "O 1.62, O 1.62, O 1.64, C 1.85", "X's_neighbours_Å": "Si 1.62, Si 1.64", "angles_at_X_from_M_degrees": [131], "distances_Å": {"M–X": 1.64}, "Bader_charges": {"M": 3.15, "X": -1.64}, "gap_at_Γ_eV": {"r²SCAN+rVV10": 6.24, "PBE0-D3(BJ)": 7.77}}, "before the top": {"distances_Å": {"M–X": 1.64, "M–Y": 3.52, "Y–H": 1.02, "X–H": 4.31}, "Bader_charges": {"M": 3.16, "X": -1.64, "Y": -1.23, "H": 0.4}, "Y's_neighbours_Å": "H 1.02, H 1.02, H 1.02", "gap_at_Γ_eV": {"r²SCAN+rVV10": 4.84, "PBE0-D3(BJ)": 6.38}}, "top": {"distances_Å": {"M–X": 2.49, "M–Y": 1.87, "Y–H": 1.05, "X–H": 1.72}, "Bader_charges": {"M": 3.08, "X": -1.55, "Y": -1.46, "H": 0.54}, "gap_at_Γ_eV": {"r²SCAN+rVV10": 5.11, "PBE0-D3(BJ)": 6.68}}, "products": {"distances_Å": {"M–X": 3.45, "M–Y": 1.74, "Y–H": 1.68, "X–H": 1.01}, "Bader_charges": {"M": 3.11, "X": -1.5, "Y": -1.59, "H": 0.64}, "Y's_neighbours_Å": "H 1.02, H 1.02, Si 1.74", "gap_at_Γ_eV": {"r²SCAN+rVV10": 5.76, "PBE0-D3(BJ)": 7.29}}, "atoms_about_M_at_the_top_Å": "Si(M) 0.00 0.00 0.00; O 0.54 1.50 0.18; O -1.61 0.05 0.42; C 0.72 -1.28 1.11; N(Y) -0.32 -0.10 -1.84; H(H) 0.66 0.03 -2.20; H 0.21 -1.22 2.07; H -1.02 0.58 -2.14; H -0.63 -1.03 -2.13; H 1.79 -1.12 1.25; H 0.58 -2.29 0.71; O(X) 2.04 -0.50 -1.32; Si -2.85 -0.83 -0.14; O 0.92 -2.85 -1.79; Si 2.33 -2.00 -1.71; H 3.49 1.35 -0.34; O 3.27 -2.80 -0.66; H 3.39 0.80 -2.83; O 2.98 -2.19 -3.20", "rates": {"25 °C": {"log10_prefactor_per_s": 11.0, "log10_rate_once_there_per_s": -11.3, "log10_rate_at_1_bar_per_s": -12.8, "its_range_over_the_methods": [-16.1, -11.5], "free_energy_of_reaction_eV": 0.82}, "400 °C": {"log10_prefactor_per_s": 11.0, "log10_rate_once_there_per_s": 1.1, "log10_rate_at_1_bar_per_s": -3.0, "its_range_over_the_methods": [-4.5, -2.4], "free_energy_of_reaction_eV": 1.42}, "900 °C": {"log10_prefactor_per_s": 10.9, "log10_rate_once_there_per_s": 5.2, "log10_rate_at_1_bar_per_s": 0.5, "its_range_over_the_methods": [-0.3, 0.9], "free_energy_of_reaction_eV": 2.18}}}}, {"cell": 1, "atoms_M_and_X": [17, 54], "chosen_for": "being typical", "outcome": "The path has one saddle. With the rest of the film held, the reacting atoms have no unstable vibration at the top, so their softest stands in for it, and any rate is rougher.", "over_the_free_gas_and_the_bare_film_eV": {"before the top": {"r²SCAN+rVV10": 0.14, "r²SCAN": 0.37, "rev-vdW-DF2": 0.34, "PBE0-D3(BJ)": 0.23}, "top": {"r²SCAN+rVV10": 1.53, "r²SCAN": 1.81, "rev-vdW-DF2": 1.43, "PBE0-D3(BJ)": 1.63}, "products": {"r²SCAN+rVV10": 0.43, "r²SCAN": 0.68, "rev-vdW-DF2": 0.4, "PBE0-D3(BJ)": 0.49}}, "barrier_eV": {"r²SCAN+rVV10": 1.39, "r²SCAN": 1.44, "rev-vdW-DF2": 1.09, "PBE0-D3(BJ)": 1.41}, "r²SCAN+rVV10": {"zero-point_energies_to_add_eV": {"before the top": 0.11, "top": 0.12, "products": 0.08}, "bare_film": {"M's_neighbours_Å": "O 1.61, O 1.61, O 1.61, O 1.63", "X's_neighbours_Å": "Si 1.62, Si 1.63", "angles_at_X_from_M_degrees": [137], "distances_Å": {"M–X": 1.63}, "Bader_charges": {"M": 3.27, "X": -1.64}, "gap_at_Γ_eV": {"r²SCAN+rVV10": 6.24, "PBE0-D3(BJ)": 7.77}}, "before the top": {"distances_Å": {"M–X": 1.61, "M–Y": 3.27, "Y–H": 1.02, "X–H": 2.73}, "Bader_charges": {"M": 3.27, "X": -1.65, "Y": -1.18, "H": 0.42}, "Y's_neighbours_Å": "H 1.02, H 1.02, H 1.02", "gap_at_Γ_eV": {"r²SCAN+rVV10": 5.2, "PBE0-D3(BJ)": 6.72}}, "top": {"distances_Å": {"M–X": 2.52, "M–Y": 1.84, "Y–H": 1.04, "X–H": 1.86}, "Bader_charges": {"M": 3.22, "X": -1.56, "Y": -1.53, "H": 0.53}, "gap_at_Γ_eV": {"r²SCAN+rVV10": 4.95, "PBE0-D3(BJ)": 6.56}}, "products": {"distances_Å": {"M–X": 3.78, "M–Y": 1.73, "Y–H": 1.56, "X–H": 1.02}, "Bader_charges": {"M": 3.23, "X": -1.52, "Y": -1.6, "H": 0.66}, "Y's_neighbours_Å": "H 1.02, H 1.02, Si 1.73", "gap_at_Γ_eV": {"r²SCAN+rVV10": 5.83, "PBE0-D3(BJ)": 7.39}}, "atoms_about_M_at_the_top_Å": "Si(M) 0.00 0.00 0.00; O -0.18 0.28 -1.56; O -1.15 0.61 0.93; O 1.38 0.78 0.47; N(Y) 0.64 -1.68 0.37; H(H) -0.17 -2.17 0.79; H 0.77 -2.17 -0.53; H 1.50 -1.70 0.93; O(X) -1.66 -1.88 -0.29; Si 2.32 0.60 1.77; O 2.93 -0.91 1.71; Si -1.61 -3.04 -1.35; O -0.11 -3.09 -2.08; H 0.64 -4.22 1.25; O -1.43 -3.08 2.88; O -4.43 -1.19 -0.30; Si -4.17 -1.59 1.23; O -2.71 -2.91 -2.55; O -1.82 -4.57 -0.81; O -3.64 -3.11 1.42", "rates": {"25 °C": {"log10_prefactor_per_s": 12.2, "log10_rate_once_there_per_s": -11.3, "log10_rate_at_1_bar_per_s": -23.0, "its_range_over_the_methods": [-27.8, -21.3], "free_energy_of_reaction_eV": 0.96}, "400 °C": {"log10_prefactor_per_s": 12.1, "log10_rate_once_there_per_s": 1.7, "log10_rate_at_1_bar_per_s": -7.7, "its_range_over_the_methods": [-9.8, -7.0], "free_energy_of_reaction_eV": 1.58}, "900 °C": {"log10_prefactor_per_s": 12.0, "log10_rate_once_there_per_s": 6.1, "log10_rate_at_1_bar_per_s": -2.4, "its_range_over_the_methods": [-3.6, -2.0], "free_energy_of_reaction_eV": 2.36}}}}, {"cell": 3, "atoms_M_and_X": [1, 77], "chosen_for": "a low top", "outcome": "The path has one saddle. The barrier counts from another minimum of the molecule's, which lies 0.18 eV under the path's start.", "over_the_free_gas_and_the_bare_film_eV": {"before the top": {"r²SCAN+rVV10": -0.15, "r²SCAN": 0.02, "rev-vdW-DF2": -0.08, "PBE0-D3(BJ)": -0.08}, "top": {"r²SCAN+rVV10": 0.95, "r²SCAN": 1.09, "rev-vdW-DF2": 0.87, "PBE0-D3(BJ)": 0.99}, "products": {"r²SCAN+rVV10": 0.13, "r²SCAN": 0.21, "rev-vdW-DF2": 0.11, "PBE0-D3(BJ)": 0.12}}, "barrier_eV": {"r²SCAN+rVV10": 1.1, "r²SCAN": 1.07, "rev-vdW-DF2": 0.95, "PBE0-D3(BJ)": 1.07}, "r²SCAN+rVV10": {"zero-point_energies_to_add_eV": {"before the top": 0.06, "top": 0.07, "products": 0.07}, "top's_imaginary_wavenumber_with_the_rest_of_the_film_held_per_cm": 71, "bare_film": {"M's_neighbours_Å": "O 1.63, O 1.64, O 1.64, C 1.83", "X's_neighbours_Å": "Si 1.63, Si 1.64", "angles_at_X_from_M_degrees": [128], "distances_Å": {"M–X": 1.64}, "Bader_charges": {"M": 3.14, "X": -1.64}, "gap_at_Γ_eV": {"r²SCAN+rVV10": 6.33, "PBE0-D3(BJ)": 7.82}}, "before the top": {"distances_Å": {"M–X": 1.66, "M–Y": 3.84, "Y–H": 1.02, "X–H": 3.48}, "Bader_charges": {"M": 3.14, "X": -1.64, "Y": -1.2, "H": 0.4}, "Y's_neighbours_Å": "H 1.02, H 1.02, H 1.02", "gap_at_Γ_eV": {"r²SCAN+rVV10": 4.96, "PBE0-D3(BJ)": 6.52}}, "top": {"distances_Å": {"M–X": 2.35, "M–Y": 1.88, "Y–H": 1.07, "X–H": 1.58}, "Bader_charges": {"M": 3.12, "X": -1.56, "Y": -1.47, "H": 0.56}, "gap_at_Γ_eV": {"r²SCAN+rVV10": 5.28, "PBE0-D3(BJ)": 6.91}}, "products": {"distances_Å": {"M–X": 3.32, "M–Y": 1.74, "Y–H": 1.77, "X–H": 0.99}, "Bader_charges": {"M": 3.12, "X": -1.5, "Y": -1.6, "H": 0.65}, "Y's_neighbours_Å": "H 1.02, H 1.02, Si 1.74", "gap_at_Γ_eV": {"r²SCAN+rVV10": 5.84, "PBE0-D3(BJ)": 7.35}}, "atoms_about_M_at_the_top_Å": "Si(M) 0.00 0.00 0.00; O 1.13 0.66 0.95; O -0.42 -1.55 0.28; C 0.81 -0.08 -1.67; N(Y) -1.37 1.20 -0.44; H(H) -1.85 1.20 0.51; O(X) -1.40 0.45 1.83; H 1.69 -0.73 -1.64; H -1.02 2.13 -0.70; H 1.14 0.92 -2.00; H -2.00 0.89 -1.18; H 0.14 -0.48 -2.44; Si -1.86 -0.61 2.91; O -0.87 -1.92 2.87; O -3.36 -1.22 2.71; H -2.22 3.60 1.62; O -1.82 -0.02 4.45", "rates": {"25 °C": {"log10_prefactor_per_s": 11.5, "log10_rate_once_there_per_s": -7.1, "log10_rate_at_1_bar_per_s": -12.1, "its_range_over_the_methods": [-14.5, -10.7], "free_energy_of_reaction_eV": 0.65}, "400 °C": {"log10_prefactor_per_s": 11.3, "log10_rate_once_there_per_s": 3.1, "log10_rate_at_1_bar_per_s": -2.6, "its_range_over_the_methods": [-3.7, -2.0], "free_energy_of_reaction_eV": 1.24}, "900 °C": {"log10_prefactor_per_s": 11.2, "log10_rate_once_there_per_s": 6.5, "log10_rate_at_1_bar_per_s": 0.8, "its_range_over_the_methods": [0.2, 1.1], "free_energy_of_reaction_eV": 1.98}}}}, {"cell": 3, "atoms_M_and_X": [9, 72], "chosen_for": "being typical", "outcome": "The path has one saddle. The barrier counts from another minimum of the molecule's, which lies 0.50 eV under the path's start.", "over_the_free_gas_and_the_bare_film_eV": {"before the top": {"r²SCAN+rVV10": -0.29, "r²SCAN": -0.17, "rev-vdW-DF2": -0.27, "PBE0-D3(BJ)": -0.29}, "top": {"r²SCAN+rVV10": 1.58, "r²SCAN": 1.75, "rev-vdW-DF2": 1.51, "PBE0-D3(BJ)": 1.62}, "products": {"r²SCAN+rVV10": 0.59, "r²SCAN": 0.78, "rev-vdW-DF2": 0.62, "PBE0-D3(BJ)": 0.6}}, "barrier_eV": {"r²SCAN+rVV10": 1.88, "r²SCAN": 1.93, "rev-vdW-DF2": 1.79, "PBE0-D3(BJ)": 1.91}, "r²SCAN+rVV10": {"zero-point_energies_to_add_eV": {"before the top": 0.05, "top": -0.01, "products": 0.07}, "top's_imaginary_wavenumber_with_the_rest_of_the_film_held_per_cm": 468, "bare_film": {"M's_neighbours_Å": "O 1.62, O 1.62, O 1.63, C 1.84", "X's_neighbours_Å": "Si 1.62, Si 1.62", "angles_at_X_from_M_degrees": [141], "distances_Å": {"M–X": 1.62}, "Bader_charges": {"M": 3.15, "X": -1.64}, "gap_at_Γ_eV": {"r²SCAN+rVV10": 6.33, "PBE0-D3(BJ)": 7.82}}, "before the top": {"distances_Å": {"M–X": 1.63, "M–Y": 4.06, "Y–H": 1.02, "X–H": 2.55}, "Bader_charges": {"M": 3.15, "X": -1.64, "Y": -1.18, "H": 0.4}, "Y's_neighbours_Å": "H 1.02, H 1.02, H 1.02", "gap_at_Γ_eV": {"r²SCAN+rVV10": 5.07, "PBE0-D3(BJ)": 6.69}}, "top": {"distances_Å": {"M–X": 2.25, "M–Y": 1.85, "Y–H": 1.17, "X–H": 1.31}, "Bader_charges": {"M": 3.12, "X": -1.53, "Y": -1.49, "H": 0.58}, "gap_at_Γ_eV": {"r²SCAN+rVV10": 5.44, "PBE0-D3(BJ)": 6.99}}, "products": {"distances_Å": {"M–X": 3.33, "M–Y": 1.72, "Y–H": 1.78, "X–H": 0.99}, "Bader_charges": {"M": 3.11, "X": -1.48, "Y": -1.6, "H": 0.63}, "Y's_neighbours_Å": "H 1.01, H 1.02, Si 1.72", "gap_at_Γ_eV": {"r²SCAN+rVV10": 5.65, "PBE0-D3(BJ)": 7.13}}, "atoms_about_M_at_the_top_Å": "Si(M) 0.00 0.00 0.00; O -0.85 -1.16 0.77; O 0.98 -0.50 -1.20; N(Y) -1.02 1.54 -0.17; C 1.21 0.69 1.27; H(H) -1.60 1.01 -1.03; O(X) -1.56 -0.16 -1.61; H -1.57 1.75 0.67; H -0.49 2.37 -0.43; H 1.77 1.54 0.84; H 0.67 1.07 2.15; H 1.95 -0.04 1.61; Si -2.21 -0.70 -2.96; H -3.95 1.72 -1.12; C -1.40 -2.20 -3.67; O -2.20 0.51 -4.10; O -3.80 -1.04 -2.71", "rates": {"25 °C": {"log10_prefactor_per_s": 12.1, "log10_rate_once_there_per_s": -19.6, "log10_rate_at_1_bar_per_s": -21.4, "its_range_over_the_methods": [-24.3, -20.3], "free_energy_of_reaction_eV": 1.11}, "400 °C": {"log10_prefactor_per_s": 11.2, "log10_rate_once_there_per_s": -2.8, "log10_rate_at_1_bar_per_s": -6.7, "its_range_over_the_methods": [-7.9, -6.1], "free_energy_of_reaction_eV": 1.69}, "900 °C": {"log10_prefactor_per_s": 10.9, "log10_rate_once_there_per_s": 2.8, "log10_rate_at_1_bar_per_s": -1.4, "its_range_over_the_methods": [-2.2, -1.1], "free_energy_of_reaction_eV": 2.42}}}}, {"cell": 3, "atoms_M_and_X": [18, 83], "chosen_for": "low products", "outcome": "The path has one saddle.", "over_the_free_gas_and_the_bare_film_eV": {"before the top": {"r²SCAN+rVV10": -0.36, "r²SCAN": -0.22, "rev-vdW-DF2": -0.33, "PBE0-D3(BJ)": -0.35}, "top": {"r²SCAN+rVV10": 1.33, "r²SCAN": 1.49, "rev-vdW-DF2": 1.23, "PBE0-D3(BJ)": 1.37}, "products": {"r²SCAN+rVV10": 0.16, "r²SCAN": 0.29, "rev-vdW-DF2": 0.13, "PBE0-D3(BJ)": 0.1}}, "barrier_eV": {"r²SCAN+rVV10": 1.69, "r²SCAN": 1.71, "rev-vdW-DF2": 1.56, "PBE0-D3(BJ)": 1.72}, "r²SCAN+rVV10": {"zero-point_energies_to_add_eV": {"before the top": 0.04, "top": 0.06, "products": 0.07}, "top's_imaginary_wavenumber_with_the_rest_of_the_film_held_per_cm": 38, "bare_film": {"M's_neighbours_Å": "O 1.63, O 1.63, O 1.63, C 1.83", "X's_neighbours_Å": "Si 1.61, Si 1.63", "angles_at_X_from_M_degrees": [138], "distances_Å": {"M–X": 1.63}, "Bader_charges": {"M": 3.16, "X": -1.64}, "gap_at_Γ_eV": {"r²SCAN+rVV10": 6.33, "PBE0-D3(BJ)": 7.82}}, "before the top": {"distances_Å": {"M–X": 1.63, "M–Y": 3.8, "Y–H": 1.02, "X–H": 3.4}, "Bader_charges": {"M": 3.16, "X": -1.64, "Y": -1.19, "H": 0.41}, "Y's_neighbours_Å": "H 1.02, H 1.02, H 1.02", "gap_at_Γ_eV": {"r²SCAN+rVV10": 5.28, "PBE0-D3(BJ)": 6.89}}, "top": {"distances_Å": {"M–X": 2.28, "M–Y": 1.87, "Y–H": 1.07, "X–H": 1.58}, "Bader_charges": {"M": 3.13, "X": -1.56, "Y": -1.46, "H": 0.57}, "gap_at_Γ_eV": {"r²SCAN+rVV10": 5.32, "PBE0-D3(BJ)": 6.87}}, "products": {"distances_Å": {"M–X": 3.66, "M–Y": 1.74, "Y–H": 1.8, "X–H": 0.99}, "Bader_charges": {"M": 3.12, "X": -1.49, "Y": -1.58, "H": 0.65}, "Y's_neighbours_Å": "H 1.02, H 1.02, Si 1.74", "gap_at_Γ_eV": {"r²SCAN+rVV10": 5.9, "PBE0-D3(BJ)": 7.4}}, "atoms_about_M_at_the_top_Å": "Si(M) 0.00 0.00 0.00; O -1.17 0.60 -0.94; O -0.32 -0.72 1.42; N(Y) 1.39 -0.82 -0.94; C 0.93 1.55 0.48; H(H) 0.83 -1.68 -1.25; O(X) -0.68 -1.97 -0.92; H 2.19 -1.06 -0.35; H 1.73 -0.27 -1.73; H 0.27 2.22 1.06; H 1.25 2.13 -0.40; H 1.82 1.35 1.10; Si -1.74 -3.11 -0.66; O -3.25 -2.56 -0.33; O -1.33 -4.06 0.62; H 1.07 -3.49 -2.33; O -1.91 -4.15 -1.92; H 2.35 -2.84 -3.38; C 2.04 -3.71 -2.79", "rates": {"25 °C": {"log10_prefactor_per_s": 11.0, "log10_rate_once_there_per_s": -17.6, "log10_rate_at_1_bar_per_s": -18.0, "its_range_over_the_methods": [-20.5, -16.2], "free_energy_of_reaction_eV": 0.68}, "400 °C": {"log10_prefactor_per_s": 10.8, "log10_rate_once_there_per_s": -1.9, "log10_rate_at_1_bar_per_s": -4.7, "its_range_over_the_methods": [-5.9, -4.0], "free_energy_of_reaction_eV": 1.27}, "900 °C": {"log10_prefactor_per_s": 10.7, "log10_rate_once_there_per_s": 3.4, "log10_rate_at_1_bar_per_s": -0.1, "its_range_over_the_methods": [-0.8, 0.3], "free_energy_of_reaction_eV": 2.0}}}}], "run_times": ["r²SCAN+rVV10 relaxation of the film alone, in VASP, 3 runs (144 atoms): 348 to 541 s each on 16 vCPUs (AMD EPYC).", "a search for the reaction's paths with the learned potential PET-MAD and D3(BJ), 3 runs (148 atoms): 6,422 to 8,034 s each on 8 vCPUs (AMD EPYC).", "r²SCAN+rVV10 search for the saddle and its two sides, in VASP, with the learned potential PET-MAD choosing the steps, 6 runs (148 atoms): 2,837 to 7,524 s each on 16 vCPUs (AMD EPYC, Intel Xeon).", "r²SCAN+rVV10 relaxation of the products, in VASP, with the learned potential PET-MAD choosing the steps, 6 runs (148 atoms): 353 to 811 s each on 16 vCPUs (AMD EPYC, Intel Xeon).", "single points in r²SCAN+rVV10, then rev-vdW-DF2, then r²SCAN, then PBE0-D3(BJ), in VASP, 21 runs (4 to 148 atoms): 165 to 2,874 s each on 16 vCPUs (AMD EPYC, Intel Xeon).", "r²SCAN+rVV10 vibrations of the reacting atoms, by finite differences, in VASP, 24 runs (144 to 148 atoms): 838 to 4,448 s each on 16 vCPUs (AMD EPYC, Intel Xeon).", "r²SCAN+rVV10 single points with no spin, opposed spins and as a triplet, in VASP, 12 runs (148 atoms): 740 to 3,259 s each on 16 vCPUs (AMD EPYC, Intel Xeon).", "r²SCAN+rVV10 relaxation of the film once the gas is taken out, in VASP, with the learned potential PET-MAD choosing the steps, 6 runs (144 atoms): 291 to 1,523 s each on 16 vCPUs (AMD EPYC, Intel Xeon).", "r²SCAN+rVV10 relaxation and vibrations of the free gas, in VASP (4 atoms): 650 s on 16 vCPUs (Intel Xeon)."]}